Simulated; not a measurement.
{"formula": "FeOF", "space_group": "P2_1/c", "property": "magnetocrystalline anisotropy and orbital moments", "method": {"name": "r²SCAN with spin–orbit coupling, in the projected form, by second variation, without the spins' canting", "program": "dft", "known_error": "On insulators with first-row d³ or high-spin d⁵ ions in our tests, it missed the measured anisotropy by up to 0.35 meV per magnetic atom. On eight of those in the DFT code, second variation missed by up to 0.13 meV, which was half of that crystal's measured value, and gave the wrong sign for one with a tiny anisotropy. r²SCAN has no unique form for spins that can tilt. On 60 random magnets with small cells, in the DFT code but with older PAW data and coarser k-meshes, the spin–orbit part in its multicollinear form, which we trust less, differed from the projected form's by a median of 21%, and had the other sign for 6."}, "notes": ["The anisotropy is for 0 K, and includes the dipolar energy. We haven't tested the orbital moments against measurements.", "The remaining notes are on the crystal's structure and ground state.", "In our tests on oxides, the gap in r²SCAN with a U missed measured ones by 0.5 eV on average, and was about as often too wide as too narrow.", "r²SCAN+U can choose the wrong magnetic order, or give one to a crystal that really has none."], "caution": "Some of these results are doubtful; see the notes after them.", "structure": {"cell": {"a": 5.578, "b": 4.687, "c": 5.603, "beta": 114.2}, "sites": [["Fe", "4e", 0.2191, 0.0238, 0.2473], ["O", "4e", 0.0999, 0.1964, 0.908], ["F", "4e", 0.4055, 0.693, 0.1038]], "relaxed_in": "r²SCAN+U (U = 2.5 eV on Fe)", "starting_structure": "a calculated one from the Materials Project"}, "values": {"anisotropy_constant_MJ_per_m3": 0.66, "anisotropy_energy_meV_per_magnetic_atom": 0.14, "easy_axis": "[1 0 0.86]", "direction_is_clear_of_the_known_error": false, "orbital_moments_μB": {"spins along [1 0 0.86]": {"Fe": 0.016, "O": -0.002}, "spins along b": {"Fe": 0.016, "O": 0.002}}}, "ground_state": {"method": "r²SCAN+U", "program": "dft", "energy_above_hull_meV_per_atom": 10, "magnetic_order": "antiferromagnetic"}, "notes_on_the_results": {"notes": ["In the calculated order, spins are parallel out to 3.26 Å, and opposed in all of the Fe–Fe pairs at 3.40 Å and in all at 3.51 Å. The real crystal's pattern can be another.", "Spin–orbit coupling is added to the collinear state by second variation. In r²SCAN the spin moments within atomic spheres are Fe ±3.71, O ±0.11, F ±0.06 μB. This calculation leaves out the U, so its moments and gap differ from the ground state's. Without spin–orbit coupling, and on a rough k-mesh, the gap is about 1.7 eV.", "The easiest direction comes out as [1 0 0.86]. Spins along b cost 0.138 meV per magnetic atom more, and along [−0.70 0 1], the hardest, 0.138. The barrier between the first two is K = 0.66 MJ/m³. In our tests on insulators semilocal functionals have missed by as much as this K, so which direction is easiest is in some doubt.", "In meV per magnetic atom, the energy along b less that along [1 0 0.86] is made of +0.017 from spin–orbit coupling in second variation and +0.121 from the dipolar fields between the atoms (without a sample's shape). Half the change in each element's spin–orbit energy is Fe +0.017, O +0.006, F −0.006. That splits what two elements cause together equally between them, and would add up to the first part if second order were exact.", "Orbital moments are means over a site's atoms, projected on orthogonalised (Löwdin) atomic orbitals, in second variation, and positive where parallel to the atom's spin.", "The dipolar part is summed over the spin density of the run without spin–orbit coupling. It leaves out each atom's field on itself, taking an atom to be all the points that lie nearest to it. With touching spheres as the atoms, it would be +0.115 meV per magnetic atom, in place of +0.121.", "In its projected form, r²SCAN sees the spin density only along the direction that is being tested, so a tilt of the spins away from that direction has no exchange field. Symmetry lets the spins cant when they lie along some of these directions. The projected form leaves out the energy of that canting, which can exceed the whole anisotropy, and reverse its sign. Second variation in the multicollinear form, which includes canting but can also give an ion a false anisotropy, above all one of spin ½, would make the whole energy along b less that along [1 0 0.86] +0.185 meV per magnetic atom, in place of +0.138.", "The finest k-mesh has 512 points, with a smearing of 0.05 eV. The directions are compared by their free energies at that smearing. The PAW data and the cutoff, of 627 eV, are the defaults of the DFT code.", "The remaining notes are on the crystal's structure and ground state.", "Another structure of this formula, one from the Materials Project in space group P4_2/m, lies 8 meV per atom below the crystal."]}, "run_times": {"this_property": ["r²SCAN single point (12 atoms, 64 k-points, spin-polarised): 16 s on 4 vCPUs (Intel Xeon).", "NumPy and SciPy, dipolar sum over the spin density: 6 s on 4 vCPUs (Intel Xeon).", "r²SCAN single point with force-theorem magnetic anisotropy, continued from the converged state, 3 runs (12 atoms, 64 k-points, spin-polarised): from 49 s to 3.0 min (512-point k-mesh for the non-self-consistent bands) on 4 vCPUs (Intel Xeon), summing to 6.3 min.", "Together these used 27 vCPU-minutes."]}}